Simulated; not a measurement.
{"formula": "CaNb2F11", "space_group": "Ibam", "property": "orbital make-up of the electronic states", "method": {"name": "r²SCAN, with Löwdin's projections of the states", "program": "our DFT code", "known_error": "In our tests on 61 crystals, our DFT code and VASP agreed within 0.05 eV on a centre and 1 point on a share nine times in ten, but another choice of orbitals often changes a share by 10 to 60% of itself, and typically moves a centre by 0.1 eV, or by 0.3 for an early metal's d and 0.7 for a metal's p."}, "notes": ["Our DFT code projects the states on free atoms' orbitals, made orthogonal by Löwdin's method, and our own script averages over energy, so counts and shares are approximate.", "A shell's centre is the mean energy of the middle 80% of its filled states, over all its element's atoms, and its marks are the means around their 10% and 90% points. Its count includes its share of the bonds, so a formally empty shell has one too.", "What a shell has below the lowest energy that is counted, as in the 2s bands of N, O and F, is left out, so its count can be short.", "Energies are from the Fermi level, and states are counted down to −12 eV. A shell may have gaps between its marks, so its centre is a mean and needn't be a level. Weight in a distant band can pull a mark far out, and the centre too.", "Densities of states are of both spins, and are converged to about 5%, except beside narrow peaks and in dips. Those at the Fermi level are averaged over about 0.1 eV, so beside a steep edge they take in its tail.", "The rest of the states lies in shells that aren't named, such as most elements' outer s, or in no orbital, as between the atoms. Most metals' empty p shells aren't projected on, so their neighbours' counts and shares take in part of that weight.", "The empty d shell of Ca is projected on for the shares, and not for the counts.", "The d shell of Ca is wide enough to take in part of the neighbours' states, so its weight at the Fermi level can be too high.", "The remaining notes are on the crystal's structure and ground state.", "Without a U, r²SCAN can turn an insulating oxide or halide with moments into a metal.", "r²SCAN can give a metal moments that are too large, or that the real one lacks, and can choose the wrong order."], "caution": "The crystal's structure or ground state is in some doubt; see the notes after the results.", "structure": {"cell": {"a": 7.649, "b": 9.839, "c": 10.565}, "sites": [["Ca", "4a", 0, 0, 0.25], ["Nb", "8j", 0.1352, 0.3191, 0], ["F", "4d", 0.5, 0, 0], ["F", "8j", 0.1323, 0.7163, 0], ["F", "16k", 0.0985, 0.1869, 0.134], ["F", "16k", 0.2402, 0.0756, 0.373]], "relaxed_in": "r²SCAN", "starting_structure": "a calculated one from the Alexandria database"}, "values": {"filled_shells": {"Nb 4d": {"electrons_per_atom": 2.3, "centre_eV": -7.46, "lower_mark_eV": -9.3, "upper_mark_eV": -0.6}, "F 2p": {"electrons_per_atom": 5.5, "centre_eV": -6.72, "lower_mark_eV": -8.7, "upper_mark_eV": -5.4}}, "states_at_the_fermi_level_per_eV_per_atom": 0.084, "mean_states_per_eV_per_atom_in_ranges_from_the_fermi_level": {"−1.5 to 0 eV": 0.048, "−0.3 to 0 eV": 0.14, "0 to 0.3 eV": 0.21, "0 to 1.5 eV": 0.38}, "shares_at_the_fermi_level_percent": {"Nb 4d": 73, "F 2p": 21, "the rest": 5}, "states_at_the_fermi_level_per_eV_per_atom_of_its_element": {"Ca 3d": 0.005, "Nb 4d": 0.43, "F 2p": 0.023}}, "ground_state": {"method": "r²SCAN", "program": "our DFT code", "energy_above_hull_meV_per_atom": 15, "magnetic_order": "ferromagnetic", "kind_of_order_is_decided_in_this_method": false}, "notes_on_the_results": {"notes": ["Within 1.5 eV of the Fermi level the density of states, per eV and atom and averaged over about 0.1 eV, is highest (0.63) at +1.00 eV. It stays above half of that from +0.53 to +1.13 eV. Unaveraged, it is under 0.002, as in a gap or a very light band, from about −5.03 to −0.53 eV.", "The remaining notes are on the crystal's structure and ground state.", "The magnetic order is undecided, since the lowest states are too close to rank with confidence."]}, "run_times": {"this_property": ["Our DFT code, r²SCAN single point with density of states, 2 runs (28 atoms, 6×6×6 k-mesh, 11×11×11 k-mesh for the density of states, spin-polarised): 3.1 to 3.3 min each on 16 vCPUs (AMD EPYC).", "Of these, the runs added for the analysis of the shells (methods run: r²SCAN) used 53 vCPU-minutes.", "Of these, the runs added for the analysis of the Fermi level (methods run: r²SCAN) used 50 vCPU-minutes.", "A calculation may also rest on runs that weren't added for it."]}}